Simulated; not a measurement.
{"formula": "Lu2Ge2O7", "space_group": "P-1", "property": "point defect", "of": {"defect": "Er on Lu's site", "site": ["Lu", "2i", 0.2313, 0.4462, 0.2434]}, "method": {"name": "r²SCAN supercell at one k-point, searched from several starting structures in PBEsol, corrected for its size, and set against HSE06's band edges, with the 4f electrons of Er held in the core, as many as Er³⁺ has", "program": "VASP 6.6.1, with our DFT code for the band edges and the permittivity, and pydefect 0.10.1 for the correction", "known_error": "This sort of defect wasn't checked systematically, but donors' levels deeper than 0.1 eV were 0.4 eV from measured ones on average, and anion vacancies' 0.6 eV; any level at which the 4f shell of Er gains or loses an electron is missing, and so is any charge that needs one; formation energies were 0.5 eV off for Schottky and Frenkel pairs, nearly all in halides, and a like calculation of neutral oxygen vacancies was 0.8 eV off."}, "notes": ["The 4f electrons of Er are held in the core, so any band edge, level or trapping that they would bring is left out.", "O₂ is taken as no richer than at 1000 K and 1 bar, and all else is at 0 K.", "An electron that might trap itself beside it wasn't sought. Only the nearest neighbours are listed, so longer bonds may be left out. HSE06 often makes so wide a gap too narrow, by a few tenths of an eV or, in the widest, by over 2 eV, so levels may lie further from one edge or both than is given, and one just inside the true gap may be missed. The edges' error also passes into the formation energies of charged states, and of those with a shallow or localised carrier.", "The remaining notes are on the crystal's structure and ground state.", "The gap in r²SCAN is typically 20 to 30% too narrow, by our tests."], "caution": "Some of these results are doubtful; see the notes after them.", "structure": {"cell": {"a": 6.583, "b": 6.795, "c": 6.824, "alpha": 83.87, "beta": 63.16, "gamma": 82.19}, "sites": [["Lu", "2i", 0.2313, 0.4462, 0.2434], ["Lu", "2i", 0.2447, 0.8444, 0.8366], ["Ge", "2i", 0.2302, 0.9387, 0.3514], ["Ge", "2i", 0.298, 0.3336, 0.7299], ["O", "2i", 0.0385, 0.9008, 0.6403], ["O", "2i", 0.1369, 0.1613, 0.9271], ["O", "2i", 0.1435, 0.4632, 0.5959], ["O", "2i", 0.2555, 0.7657, 0.1692], ["O", "2i", 0.3516, 0.5114, 0.87], ["O", "2i", 0.3921, 0.1442, 0.2453], ["O", "2i", 0.4481, 0.7937, 0.4518]], "relaxed_in": "r²SCAN", "starting_structure": "a calculated one from the Open Quantum Materials Database"}, "values": {"host_band_gap_eV": 5.3, "stable_charges": [0], "transition_levels": [], "formation_energy_with_fermi_level_at_valence_band_top_eV": {"0": 0.21}, "formation_energy_with_fermi_level_in_mid_gap_eV": 0.21, "growth_for_these_energies": {"favours_the_defect": "most", "chemical_potentials_from_elements_at_0_K_eV": {"Er": -6.41, "Lu": -5.83}, "in_equilibrium_with": ["the phases into which the crystal would decompose, in its place", "solid GeO₂ from the Materials Project", "solid Lu₆Ge₄O₁₇ from the Materials Project", "solid Er₂Ge₂O₇ (structure by analogy)"]}}, "ground_state": {"method": "r²SCAN", "program": "our DFT code", "energy_above_hull_meV_per_atom": 46, "magnetic_order": "none"}, "notes_on_the_results": {"notes": ["Charges from +2 to −2 were calculated, in a supercell of 88 atoms whose images lie 9.9 Å apart. There, at one mean-value k-point, away from Γ, VASP relaxed 18 defect structures with PBEsol, and then, with r²SCAN, the best at each charge that the defect held. A relaxation stops, often at its first step in the second functional, once it is predicted to gain under 4 meV more in the first or 8 meV in the second, and that gain is counted. One that runs out of steps may have up to 50 meV left. The size correction (after Kumagai and Oba) uses a static permittivity of 11.0 to 14.9 by axis. Of two sites it is on the one that is lowest at a charge of 0, by 0.01 eV in PBEsol. Its other charges were started only there, and on another site its levels may differ.", "Aligned by the mean electrostatic potential, HSE06's valence-band top lies 0.82 eV below r²SCAN's, and its conduction-band bottom 0.33 eV above r²SCAN's, whose gap is 4.15 eV with the supercell's settings. Unless it is said below, a deep level stays put while those edges move, so its depth changes by that edge's shift.", "At a charge of 0, it has 6 O at 2.19 to 2.57 Å, where Lu had 6 O at 2.18 to 2.54 Å. At a charge of +1 the defect has the localised hole. 79% of its orbital is on one O. The O's bond to Ge, of 1.75 Å, lengthens by 0.08 Å, its bond to Er, of 2.22 Å, lengthens by 0.24 Å, and its bond to Lu, of 2.30 Å, lengthens by 0.13 Å.", "These energies put the crystal 5 meV per atom above its competing phases of other formulas, which is within the functional's error, so it is taken as level with them, which narrows the chemical potentials' range or fixes them.", "The following capture's numbers are only for information, and aren't settled, since the energy of one of its two charges isn't. At a charge of +1 the defect can capture an electron from the conduction-band bottom, which frees 4.35 eV. The atoms then move, by 4.6 amu^½ Å in mass-weighted distance, and give 1.26 eV to phonons, so the emission peaks at 3.09 eV. Of that relaxation, 0.36 eV is the correction for the cell's size, mostly for the ions' polarisation beyond it. The motion and its forces are only those within the cell. By the forces that set off that motion, the phonons' mean energy is 50 meV, and so the Huang–Rhys factor is 25. That makes the band 0.59 eV wide at half its height in the cold, and 0.69 eV at 300 K. The two states' parabolas cross 1.9 eV up, which is the classical barrier to capture without light. Any error in HSE06's gap passes into these energies.", "A hole traps itself beside it by 0.95 eV, and in the perfect crystal by 0.93 eV, so the defect hardly binds it, and the energy and levels at a charge of +1 aren't counted.", "These numbers aren't settled, and are only for information. With the Fermi level at the valence-band top, the formation energy came out at 0.43 eV at a charge of +2 and −0.74 eV at +1. A localised carrier's energy is from an orbital of the distorted cell without it, and moves with its band edge from r²SCAN to HSE06. Counted from the valence-band top, the runs put the level (+1/0) at 0.95 eV.", "The remaining notes are on the crystal's structure and ground state.", "The crystal's relaxation began in space group P1 with 22 atoms in the primitive cell, and ended within 0.03 Å of the higher symmetry of space group P-1.", "The crystal lies 46 meV per atom above another structure of this formula, one built by analogy with a form of Ho₂Ge₂O₇, in space group Fd-3m.", "Another structure of this formula, a measured one (COD 1563634) in space group P4_12_12, lies 28 meV per atom below the crystal."]}, "run_times": {"this_property": ["Our DFT code, r²SCAN single point (22 atoms, 36 k-points): 20 s on 4 vCPUs (AMD EPYC).", "Our DFT code, r²SCAN single point (22 atoms, 180 k-points): 25 s on 16 vCPUs (AMD EPYC).", "Our DFT code, HSE06 single point with band energies (22 atoms, 3×3×3 k-mesh, bands at 1 k-point): 1.9 min on 16 vCPUs (AMD EPYC).", "Our DFT code, r²SCAN single point with band energies (22 atoms, 80 k-points, bands at 4 k-points): 16 s on 16 vCPUs (AMD EPYC).", "Our DFT code, r²SCAN DFPT Γ-point phonons, permittivity and Born charges with their ground state (22 atoms, 36 k-points, further k-points of its own for the field's response): 54 s on 16 vCPUs (AMD EPYC).", "pydefect, finite-size charge corrections, 22 runs: 2 to 5 s each on 4 vCPUs, summing to 54 s.", "Its runs, timed or not, include those on the perfect crystal, and any on an element, but not those behind its hull of competing phases."]}}